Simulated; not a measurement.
{"formula": "W8Mo", "space_group": "I4/mmm", "property": "plasma frequency and Fermi velocity", "method": {"name": "r²SCAN", "program": "The DFT code and BoltzTraP2 26.3.1", "known_error": "In our tests on 28 metals, its plasma frequencies missed the measured ones by 13% in the median and were mostly too high, most of all in the magnets Fe and FeSn, at 1.7 and 2.6 times the measured."}, "notes": ["BoltzTraP2 interpolated the bands from 2418 irreducible k-points. The sums over the Fermi surface are at 300 K, without spin–orbit coupling. The plasma frequency is Drude's, unscreened. All electrons are taken to have one mean free path λ, which isn't calculated. Correlations that make electrons heavier are left out."], "values": {"plasma_frequency_eV": 7.2, "rms_fermi_velocity_1e5_m_per_s": 9.05, "resistivity_times_mean_free_path_1e-16_ohm_m2": 9.15, "lowest_plasma_frequency_eV": 7.16, "highest_plasma_frequency_eV": 7.28, "resistivity_times_mean_free_path_along_best_axis_1e-16_ohm_m2": 8.91, "resistivity_times_mean_free_path_along_worst_axis_1e-16_ohm_m2": 9.27}, "structure": {"cell": {"a": 9.503, "c": 3.167}, "sites": [["W", "8h", 0.3334, 0.3334, 0], ["W", "8i", 0.3333, 0, 0], ["Mo", "2a", 0, 0, 0]], "relaxed_in": "r²SCAN", "starting_structure": "a calculated one from the Alexandria database"}, "ground_state": {"method": "r²SCAN", "program": "dft", "energy_above_hull_meV_per_atom": 8, "magnetic_order": "none"}, "notes_on_the_results": {"notes": ["The plasma frequency is 7.16 eV in the ab plane and 7.28 along c, with a root mean square of 7.20. On their own k-mesh, these sums have 0.38 states per eV and atom at the Fermi level.", "The resistivity times λ is 9.27 × 10⁻¹⁶ Ω m² in the ab plane and 8.91 along c, with a harmonic mean of 9.15."]}, "run_times": {"this_property": ["r²SCAN single point with band energies (9 atoms, 375 k-points, bands at 78 k-points): 16 s on 4 vCPUs (AMD EPYC).", "r²SCAN single point with band energies, 10 runs (9 atoms, 375 k-points): from 9 s (bands at 159 k-points) to 20 s (bands at 997 k-points) on 16 vCPUs (AMD EPYC), summing to 2.4 min.", "BoltzTraP2, band interpolation and Boltzmann transport, 5 runs (9 atoms): from 19 s (13 bands, 357 irreducible k-points) to 75 s (15 bands, 2,418 irreducible k-points) on 4 vCPUs (AMD EPYC), summing to 2.8 min.", "Together these used 50 vCPU-minutes."]}}